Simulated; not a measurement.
{"formula": "NaAuSe2", "space_group": "P2_1/c", "property": "Mössbauer parameters", "of": {"nucleus": "197Au"}, "method": {"name": "r²SCAN", "program": "dft", "known_error": "Those of linear gold(I) were 11 to 38% too small, and those of square-planar gold(III) up to 1.9 mm/s off, most of all where the measured one is near zero."}, "notes": ["Spin–orbit coupling is left out, which can move the gradients at and beside Au. In our tests it moved some heavy elements' by next to nothing, and Bi's in Bi₂Se₃ by over half.", "The remaining notes are on the crystal's structure and ground state.", "The gap in r²SCAN is typically 20 to 30% too narrow, by our tests."], "caution": "The crystal's structure or ground state is in some doubt; see the notes after the results.", "values": {"sites": {"Au": {"isomer_shift_mm_per_s": null, "quadrupole_splitting_mm_per_s": 2.21, "Vzz_1e21_V_per_m2": 20.6, "asymmetry": 0.22, "Vzz_axis": "at 87° to its shortest bond (to Se)"}}}, "structure": {"cell": {"a": 7.006, "b": 8.467, "c": 6.78, "beta": 104.84}, "sites": [["Na", "4e", 0.23, 0.1317, 0.012], ["Au", "4e", 0.2831, 0.6311, 0.9937], ["Se", "4e", 0.0855, 0.6695, 0.253], ["Se", "4e", 0.4811, 0.0765, 0.7138]], "relaxed_in": "r²SCAN", "starting_structure": "a measured one from the Crystallography Open Database"}, "ground_state": {"method": "r²SCAN", "program": "dft", "energy_above_hull_meV_per_atom": 0, "magnetic_order": "none"}, "notes_on_the_results": {"notes": ["The parameters are for atoms at rest. Velocities are for the γ ray of 77.3 keV. The splitting has the sign of eQVzz, for the ground level's tabulated quadrupole moment Q of +547 mb (Stone, IAEA, INDC(NDS)-0833, 2021).", "At Au the isomer shift comes out as +1.83 mm/s.", "By Löwdin's projections in the DFT code, Au's d orbitals hold 9.45 electrons, and dxy + dx²−y² − (dxz + dyz)/2 − dz² is −0.38, with z along the axis of Vzz. These counts move charge from anions to cations, so they compare only between sites with like neighbours, and to about 0.03 electron. A positive imbalance makes Vzz more positive, but uneven p orbitals, which aren't counted, often outweigh it.", "The isomer shift is against a source in Pt, from the density at the nucleus by a straight line that is fitted to the measured shifts of 12 sites. It misses those by nearly a fifth of their range, so the shift isn't given as a value.", "The remaining notes are on the crystal's structure and ground state.", "Learned potentials relaxed some other structures of this formula and put them higher, and DFT didn't calculate them, so one may still be lower."]}, "run_times": {"this_property": ["r²SCAN single point with electric field gradients (16 atoms, 120 k-points): 31 s on 4 vCPUs (Intel Xeon).", "r²SCAN single point (16 atoms, 120 k-points): 18 s on 16 vCPUs (AMD EPYC).", "Together these used 6.9 vCPU-minutes."]}}